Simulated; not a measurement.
{"formula": "YNi2Si2", "space_group": "P4/nmm", "property": "Bader charges", "method": {"name": "r²SCAN, with Bader's analysis of the density", "program": "our DFT code", "known_error": "In our tests on over 100 crystals, our DFT code's and VASP's mean charges of an element differed by 0.01 e in the median, and by about 0.3 e at most, in perchlorates, where our DFT code's match a calculation with all the electrons."}, "notes": ["Sites are numbered by element in the order of the structure's list, and are given only where an element's atoms differ by 0.05 e or more.", "A Bader charge is not an oxidation state: in a salt it's usually smaller, and in an alloy it also counts how the atoms share the space.", "Our own script averages the atoms' charges, and gives any maximum of the density on a bond between two like atoms of a non-metal or metalloid to those atoms.", "Electrons between the atoms, as in an electride, count as an atom's unless the density has a maximum there."], "structure": {"origin_choice": 2, "cell": {"a": 3.93, "c": 9.486}, "sites": [["Y", "2c", 0.25, 0.25, 0.2506], ["Ni", "2a", 0.75, 0.25, 0], ["Ni", "2c", 0.25, 0.25, 0.626], ["Si", "2b", 0.75, 0.25, 0.5], ["Si", "2c", 0.25, 0.25, 0.8711]], "relaxed_in": "r²SCAN", "starting_structure": "a calculated one from the Alexandria database"}, "values": {"mean_charges_e": {"Y": 1.74, "Ni": -0.83, "Si": -0.04}, "charges_of_unlike_sites_e": {"Ni1": -0.6, "Ni2": -1.06, "Si1": 0.12, "Si2": -0.2}, "mean_basin_volumes_Å3": {"Y": 14.1, "Ni": 14.7, "Si": 14.9}}, "ground_state": {"method": "r²SCAN", "program": "our DFT code", "energy_above_hull_meV_per_atom": 0, "magnetic_order": "none"}, "run_times": {"this_property": ["Our DFT code, r²SCAN single point with Bader charges (10 atoms, 588 k-points): 31 s on 4 vCPUs (AMD EPYC)."]}}